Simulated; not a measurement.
{"formula": "CaZn2", "space_group": "Imma", "property": "cell", "units": {"volume": "Å³ per atom", "a": "Å", "b": "Å", "c": "Å"}, "notes": ["A calculated cell leaves out zero-point and thermal expansion, unless its method names them.", "The starting structure is a calculated one from the Materials Project, with 6 atoms in the primitive cell.", "A method without structure_from relaxed the crystal itself. Its time sums all of its runs on this crystal, with any search of magnetic orders. A method with structure_from starts from that ground state, whose runs its time leaves out, and so does one with relaxed_again_from, which then relaxes the crystal by its own method. Runs on elements and free atoms, which many crystals share, are mostly left out too. Machines differ, so like runs' times can differ severalfold. K-points are counted before symmetry."], "calculated": {"the local density approximation": [{"method": "LDA", "program": "our DFT code", "values": {"volume": 19.05, "a": 4.44, "b": 7.133, "c": 7.217}, "vCPU_hours": 0.13, "longest_run": "Our DFT code, LDA single point (6 atoms, 768 k-points): 13 s on 4 vCPUs (Intel Xeon)"}], "GGAs": [{"method": "AM05", "program": "VASP 6.6.1", "values": {"volume": 20.22, "a": 4.512, "b": 7.262, "c": 7.407}}, {"method": "BLYP", "program": "our DFT code", "values": {"volume": 23.21}, "vCPU_hours": 0.22, "longest_run": "Our DFT code, BLYP relaxation (6 atoms, 320 k-points, 9 steps): 14 s on 4 vCPUs (AMD EPYC)", "notes_on_the_results": {"notes": ["Its relaxed structure has space group P6/mmm."]}}, {"method": "PBE", "program": "our DFT code", "values": {"volume": 21.32, "a": 4.587, "b": 7.368, "c": 7.568}, "vCPU_hours": 0.26, "longest_run": "Our DFT code, PBE single point (12 atoms, 128 k-points, spin-polarised, light settings): 33 s on 4 vCPUs (Intel Xeon)"}, {"method": "PBEsol", "program": "our DFT code", "values": {"volume": 20.07, "a": 4.509, "b": 7.245, "c": 7.372}, "vCPU_hours": 0.14, "longest_run": "Our DFT code, PBEsol single point (12 atoms, 128 k-points, spin-polarised, light settings): 13 s on 4 vCPUs (AMD EPYC)"}, {"method": "revPBE", "program": "our DFT code", "values": {"volume": 22.12, "a": 4.636, "b": 7.455, "c": 7.681}, "vCPU_hours": 0.23, "longest_run": "Our DFT code, revPBE single point (12 atoms, 128 k-points, spin-polarised, light settings): 32 s on 4 vCPUs (Intel Xeon)"}, {"method": "RPBE", "program": "our DFT code", "values": {"volume": 22.41, "a": 4.653, "b": 7.485, "c": 7.723}, "vCPU_hours": 0.15, "longest_run": "Our DFT code, RPBE single point (12 atoms, 128 k-points, spin-polarised, light settings): 15 s on 4 vCPUs (Intel Xeon)"}, {"method": "PBEsol, at 300 K with vibrations, on the crystal relaxed again in that", "program": "Our DFT code; the learned potential PET-OMAD; the learned potential PET-MAD; the learned potential PET-OMat", "relaxed_again_from": "r²SCAN", "calculation": "quasi-harmonic phonons", "notes": ["Learned potentials only chose its wavevectors and screened its stability."], "values": {"volume": 20.49}, "details": {"volume": "and 20.07 without them"}, "vCPU_hours": 1.0, "longest_run": "Our DFT code, PBEsol single point (12 atoms, 140 k-points): 42 s on 4 vCPUs (Intel Xeon)"}], "GGAs with dispersion forces": [{"method": "BEEF-vdW", "program": "VASP 6.6.1", "values": {"volume": 21.97, "a": 4.617, "b": 7.429, "c": 7.687}}, {"method": "optB86b-vdW", "program": "VASP 6.6.1", "values": {"volume": 20.49, "a": 4.517, "b": 7.267, "c": 7.488}}, {"method": "optB88-vdW", "program": "VASP 6.6.1", "values": {"volume": 20.8, "a": 4.54, "b": 7.299, "c": 7.533}}, {"method": "PBE+D3", "program": "our DFT code", "values": {"volume": 20.12, "a": 4.516, "b": 7.221, "c": 7.402}, "vCPU_hours": 0.15, "longest_run": "Our DFT code, PBE+D3 single point (12 atoms, 144 k-points, spin-polarised, light settings): 13 s on 4 vCPUs (AMD EPYC)"}, {"method": "rev-vdW-DF2", "program": "VASP 6.6.1", "values": {"volume": 20.69, "a": 4.54, "b": 7.285, "c": 7.505}}, {"method": "revPBE+D3", "program": "our DFT code", "values": {"volume": 19.78, "a": 4.496, "b": 7.176, "c": 7.357}, "vCPU_hours": 0.23, "longest_run": "Our DFT code, revPBE+D3 relaxation (6 atoms, 768 k-points, 4 steps): 22 s on 16 vCPUs (AMD EPYC)"}, {"method": "rVV10", "program": "VASP 6.6.1", "values": {"volume": 21.28, "a": 4.572, "b": 7.346, "c": 7.605}}, {"method": "vdW-DF-cx", "program": "VASP 6.6.1", "values": {"volume": 20.16, "a": 4.502, "b": 7.235, "c": 7.426}}, {"method": "vdW-DF2", "program": "VASP 6.6.1", "values": {"volume": 23.51}, "notes_on_the_results": {"notes": ["Its relaxed structure has space group P6/mmm."]}}, {"method": "vdW-DF3-opt2", "program": "VASP 6.6.1", "values": {"volume": 20.47, "a": 4.516, "b": 7.265, "c": 7.487}}], "meta-GGAs": [{"method": "LAK", "program": "VASP 6.6.1", "values": {"volume": 21.57, "a": 4.599, "b": 7.396, "c": 7.611}}, {"method": "MS2", "program": "VASP 6.6.1", "values": {"volume": 20.3, "a": 4.503, "b": 7.277, "c": 7.434}}, {"method": "OFR2", "program": "VASP 6.6.1", "values": {"volume": 20.0, "a": 4.475, "b": 7.243, "c": 7.403}}, {"method": "revTPSS", "program": "VASP 6.6.1", "values": {"volume": 20.21, "a": 4.509, "b": 7.258, "c": 7.411}}, {"method": "r²SCAN", "program": "our DFT code", "values": {"volume": 20.61, "a": 4.536, "b": 7.329, "c": 7.44}, "vCPU_hours": 0.23, "longest_run": "Our DFT code, r²SCAN single point with band energies (6 atoms, 360 k-points, bands at 317 k-points): 35 s on 4 vCPUs (AMD EPYC 7R32)"}, {"method": "r²SCAN", "program": "VASP 6.6.1", "values": {"volume": 20.59, "a": 4.53, "b": 7.321, "c": 7.451}}, {"method": "r²SCAN+D3", "program": "our DFT code", "values": {"volume": 20.08, "a": 4.505, "b": 7.263, "c": 7.363}, "vCPU_hours": 0.32, "longest_run": "Our DFT code, r²SCAN+D3 single point (12 atoms, 128 k-points, spin-polarised, light settings): 20 s on 16 vCPUs (AMD EPYC)"}, {"method": "r²SCAN+D4", "program": "our DFT code", "values": {"volume": 20.39, "a": 4.523, "b": 7.302, "c": 7.408}, "vCPU_hours": 0.24, "longest_run": "Our DFT code, r²SCAN+D4 single point (12 atoms, 128 k-points, spin-polarised, light settings): 15 s on 4 vCPUs (AMD EPYC)"}, {"method": "r²SCAN+rVV10", "program": "our DFT code", "values": {"volume": 20.29, "a": 4.518, "b": 7.293, "c": 7.39}, "vCPU_hours": 0.32, "longest_run": "Our DFT code, r²SCAN+rVV10 single point (12 atoms, 128 k-points, spin-polarised, light settings): 21 s on 16 vCPUs (AMD EPYC)"}, {"method": "SCAN", "program": "VASP 6.6.1", "values": {"volume": 20.2, "a": 4.508, "b": 7.291, "c": 7.375}}, {"method": "r²SCAN, at 300 K with vibrations", "program": "Our DFT code; the learned potential PET-OMAD; the learned potential PET-MAD; the learned potential PET-OMat", "structure_from": "r²SCAN", "calculation": "quasi-harmonic phonons", "notes": ["Learned potentials only chose its wavevectors and screened its stability."], "values": {"volume": 21.04}, "details": {"volume": "and 20.61 without them"}, "vCPU_hours": 2.1, "longest_run": "Our DFT code, r²SCAN single point (12 atoms, 140 k-points): 36 s on 16 vCPUs (AMD EPYC)"}], "hybrid functionals": [{"method": "B3LYP", "program": "our DFT code", "values": {"volume": 22.27, "a": 4.657, "b": 7.483, "c": 7.669}, "vCPU_hours": 1.6, "longest_run": "Our DFT code, B3LYP relaxation (6 atoms, 144 k-points, 5 steps): 5.4 min on 16 vCPUs (Intel Xeon)"}, {"method": "HSE06", "program": "our DFT code", "values": {"volume": 21.73, "a": 4.62, "b": 7.401, "c": 7.628}, "vCPU_hours": 2.2, "longest_run": "Our DFT code, HSE06 relaxation (6 atoms, 144 k-points, 6 steps): 7.3 min on 16 vCPUs (Intel Xeon)"}, {"method": "HSE06+D3", "program": "our DFT code", "values": {"volume": 20.14, "a": 4.531, "b": 7.204, "c": 7.404}, "vCPU_hours": 1.3, "longest_run": "Our DFT code, HSE06+D3 relaxation (6 atoms, 144 k-points, 4 steps): 3.9 min on 16 vCPUs (AMD EPYC)"}, {"method": "HSEsol", "program": "our DFT code", "values": {"volume": 20.78, "a": 4.565, "b": 7.307, "c": 7.475}, "vCPU_hours": 1.2, "longest_run": "Our DFT code, HSEsol relaxation (6 atoms, 144 k-points, 4 steps): 3.8 min on 16 vCPUs (Intel Xeon)"}, {"method": "PBE0", "program": "our DFT code", "values": {"volume": 21.59, "a": 4.624, "b": 7.395, "c": 7.579}, "vCPU_hours": 1.8, "longest_run": "Our DFT code, PBE0 relaxation (6 atoms, 144 k-points, 4 steps): 6.0 min on 16 vCPUs (Intel Xeon)"}, {"method": "r²SCAN0", "program": "our DFT code", "values": {"volume": 21.2, "a": 4.594, "b": 7.367, "c": 7.518}, "vCPU_hours": 1.3, "longest_run": "Our DFT code, r²SCAN0 relaxation (6 atoms, 144 k-points, 4 steps): 4.0 min on 16 vCPUs (Intel Xeon)"}, {"method": "r²SCANh", "program": "our DFT code", "values": {"volume": 20.85, "a": 4.567, "b": 7.335, "c": 7.47}, "vCPU_hours": 0.8, "longest_run": "Our DFT code, r²SCANh relaxation (6 atoms, 144 k-points, 4 steps): 2.2 min on 16 vCPUs (AMD EPYC)"}]}, "without_a_value": [{"methods": ["AFQMC on the volume, on r²SCAN in our DFT code"], "why": "Our set-up doesn't run it: As it's set up here, AFQMC walks closed shells at one k-point, so it takes only an insulator without moments, and this crystal isn't one."}]}